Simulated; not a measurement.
{"property": "migration barrier of a dopant or an impurity", "host": "AlAs", "host_structure": "zinc-blende", "guest": "Ru", "defect": "interstitial Ru", "charge": 2, "unpaired_electrons": 0, "choice_of_charge": "A rough first look in r²SCAN tried the charges +4, +3, +2, +1 and 0, and set aside +4 and +3, for which it had no lowest form that held its carriers. This one was taken as the lowest of the rest over part of the gap. It needn't be the stable one at a given Fermi level.", "definition": "The highest point of the lowest path that was found on which the guest can travel without end in at least one direction, counted from the defect's lowest form (a form is a relaxed local minimum), at a fixed charge and spin. As for diffusion in equilibrium, the path needn't pass through that form, though a guest that starts there has to get out of it first. The guest may take a host atom's site while that atom stays beside it (within 3.3 Å for the lowest form, unless the path has a lower one, and about 4.7 Å on the way, or 0.3 Å more in the larger cell). It leaves out the energy to form the defect, and any trapping at others.", "method": "Plane-wave PAW DFT in our DFT code, on the host's r²SCAN lattice, with the supercell fixed and all atoms free. Forms were relaxed from many starts and joined by climbing-image elastic bands, in r²SCAN at 420 eV, in 64 sites with 2×2×2 k-points. The search then went on from its low forms and hops in 216 sites with one mean-value k-point. In all it took 223 relaxations and 107 bands in r²SCAN. r²SCAN's barrier is from single points on the deciding structures, at 520 eV with 2×2×2 k-points. HSE06's adds to each of those the change from r²SCAN to HSE06 in the 64-site cell, where both relaxed the forms and the bands. HSE06 had no search of its own. The barrier has no spin polarisation. Single points at 420 eV, with the searches' k-points, then tested the lowest form and the highest saddle against r²SCAN's triplet and, if that lay under 2.5 eV above, against a start with opposite spins. Warnings about magnetism can come from those. A charged cell has a uniform background, and no correction, which would nearly cancel in a barrier. There is no zero-point, thermal, spin–orbit or added dispersion term.", "known_errors": "Against measured barriers of interstitials, r²SCAN missed 13 in covalent semiconductors, mostly silicon, by 0.11 eV on average (at worst 0.75 too low); 5 of H, Li and He in TiO₂, SnO₂ and In₂O₃ by 0.42 eV on average (at worst 1.15 too low); and 10 loosely measured ones, most in nitrides, by 0.43 eV on average (at worst 1.15 too low). HSE06 did about as well. None was of a halogen or in HfO₂, ZrO₂ or Al₂O₃, and a measured barrier can include trapping or be along a harder direction. The search can miss a lower form or path. A second one, with other random starts and twice the effort, moved 3 of 97 barriers by over 0.1 eV. VASP, on the same structures, came within 0.02 eV of 18 r²SCAN barriers of closed-shell defects in hosts with a gap, on average, and 0.11 at worst.", "doubts": ["Some of these results are doubtful; see the notes after them."], "migration_barrier_eV": {"r2SCAN": 2.38, "HSE06": 2.45}, "r2SCAN_barrier_is_for_travel": "in all three dimensions", "directions": {"about": "These are r²SCAN's as relaxed, and those by extent count from form A. Directions and planes are in the conventional cell, and stand for their equivalents, which together may span more dimensions than one path does. All but the lowest had a lighter search, and so are upper bounds.", "r2SCAN_barriers_by_extent_of_travel_eV": {"in all three dimensions": 2.41}}, "path": {"about": "Structures and energies here are r²SCAN's as relaxed, before the final single points, and energies count from form A. A letter stands for all of a form's copies by symmetry, and a hop may be taken either way. Up to five of the lowest forms are listed, with those on the path. Other atoms than those named may lie well off their sites. A hop's end can differ from its form's energy, since with few k-points the copies do, and since nearly alike structures count as one form.", "forms": {"A": {"r2SCAN_energy_eV": 0.0, "is": "Ru between the sites. Nearest to the guest are 4 Al at 2.59 to 2.60 Å and 6 As at 2.78 to 2.79 Å."}, "B": {"r2SCAN_energy_eV": 1.64, "is": "Ru between the sites. Nearest to the guest are 3 As at 2.41 Å and 3 Al at 2.55 Å."}, "C": {"r2SCAN_energy_eV": 1.69, "is": "Ru on a site of Al, with a displaced Al atom 2.4 Å from it. Nearest to the guest are 1 Al at 2.39 Å and 4 As at 2.43 to 2.51 Å."}, "D": {"r2SCAN_energy_eV": 1.7, "is": "Ru between the sites. Nearest to the guest are 1 As at 2.19 Å and 3 Al at 2.56 Å."}, "E": {"r2SCAN_energy_eV": 2.24, "is": "Ru 0.4 Å from a site of Al, with a displaced Al atom 2.5 Å from it. Nearest to the guest are 4 As at 2.41 to 2.50 Å and 1 Al at 2.49 Å."}}, "hops": [{"hop": 1, "between": ["A", "B"], "largest_moves": "Ru by 1.8 Å", "r2SCAN_energies_along_it_eV": [0.0, 1.11, 2.41, 2.36, 1.94, 1.73], "is_the_highest": true, "its_moments_or_occupations_change_on_the_way": true}, {"hop": 2, "between": ["B", "D"], "largest_moves": "Ru by 0.8 Å", "r2SCAN_energies_along_it_eV": [1.64, 1.71, 1.86, 1.75, 1.7]}], "a_sequence_of_hops_that_repeats": [1, 2, 2, 1], "at_the_highest_saddle": "Nearest to the guest are 1 As at 2.26 Å, 2 Al at 2.39 to 2.51 Å and 2 As at 2.60 to 2.68 Å."}, "other_spins_with_energies_over_this_lowest_form": [{"unpaired_electrons": 2, "lowest_form_eV": {"r2SCAN_in_the_smaller_cell": 0.91}, "top_of_its_path_eV": {"r2SCAN_in_the_smaller_cell": 2.23}}, {"unpaired_electrons": 4, "lowest_form_eV": {"r2SCAN": 1.45, "HSE06": 1.47}, "top_of_its_path_eV": {"r2SCAN": 2.14, "HSE06": 2.14}}], "r2SCAN_as_relaxed_by_sites_in_the_supercell_eV": {"64": 2.39, "216": 2.41, "64, for the larger cell's form and saddle": 2.39}, "structures": {"about": "The cells are the host's r²SCAN ones. The atoms are those within 4.5 Å of the guest, in Å from it, as r²SCAN relaxed them. The saddle needn't lie beside the lowest form.", "space_group": "F-43m (216)", "conventional_cell_ang": [[5.678, 0.0, 0.0], [0.0, 5.678, 0.0], [0.0, 0.0, 5.678]], "supercell_ang": [[0.0, 0.0, 17.034], [17.034, 0.0, 0.0], [0.0, 17.034, 0.0]], "lowest_form": ["Ru 0.00 0.00 0.00", "Al 1.50 1.50 -1.50", "Al -1.50 -1.50 -1.50", "Al -1.50 1.50 1.50", "Al 1.50 -1.50 1.50", "As 0.00 2.78 0.00", "As 0.00 0.00 -2.78", "As 2.78 0.00 0.00", "As -2.79 0.00 0.00", "As 0.00 0.00 2.79", "As 0.00 -2.79 0.00"], "highest_saddle": ["Ru 0.00 0.00 0.00", "As -0.36 2.13 -0.66", "Al -2.03 0.34 1.22", "Al 1.11 0.27 -2.23", "As -0.31 -1.05 2.36", "As 2.43 -0.98 -0.54", "Al 1.03 -2.54 0.84", "As -3.06 -0.96 -0.62", "Al -1.70 -2.46 -2.04", "Al 1.15 3.36 0.89", "As -0.38 -1.07 -3.57", "As 2.49 1.85 2.27", "Al 1.11 0.44 3.74", "As -0.36 -3.92 -0.60", "Al 3.92 0.44 0.87", "Al -1.90 3.38 -2.14"]}, "notes_on_the_results": {"doubts": ["At the highest saddle the closed shell isn't the lowest electronic state. With opposite spins free to part, and no net moment, a single point is lower in r²SCAN by 0.07 eV; in HSE06, on r²SCAN's structure in the smaller cell, by 0.13 eV; in HSE06, at its own highest saddle in the smaller cell, by 0.37 eV. In r²SCAN a state with two unpaired electrons is 0.03 eV lower than the closed shell. The barrier as calculated is the closed shell's, and so may be too high, though another hop, which wasn't tested, could limit its fall.", "If the spin changes on the way, to 2 unpaired electrons, the barrier in r²SCAN in the smaller cell could be as low as 2.23 eV. The crossing between the spins wasn't calculated.", "If the spin changes on the way, to 4 unpaired electrons, the barrier in r²SCAN could be as low as 2.14 eV. The crossing between the spins wasn't calculated.", "If the spin changes on the way, to 4 unpaired electrons, the barrier in HSE06 could be as low as 2.14 eV. The crossing between the spins wasn't calculated."]}, "warnings_in_any_run_including_those_set_aside": {"cutoff_below_recommended": "The cutoff of 420 eV is below the recommended 500 eV.", "changed_orbitals": "An atom's p, d or f electrons moved to other orbitals or atoms between two SCF runs.", "neb_electronic_states": "The barrier may be based on energies from two different electronic states.", "neb_end_point": "The first end point has a residual force of 0.0727 eV/Å, so the barrier from this end point is underestimated.", "lost_moment": "An atom or the cell lost its initial magnetic moment.", "changed_spin": "The magnetic moment of an atom or the cell changed by 0.2 Bohr magnetons between two SCF runs.", "barrier_in_doubt": "The barrier may be inaccurate.", "excitonic_instability": "At the first end point: This calculation may have missed a lower-energy state that has a band gap or unpaired electrons."}, "run_times": ["a first look at one charge, with several r²SCAN relaxations side by side, in our DFT code (65 atoms): 1,342 s on 16 vCPUs (AMD EPYC).", "a stretch of the search, which is many r²SCAN relaxations and elastic bands, in our DFT code, 21 runs (65 to 217 atoms): 1,152 to 8,252 s each on 16 vCPUs (AMD EPYC, Intel Xeon).", "r²SCAN single point, in our DFT code, 12 runs (65 atoms): 24 to 183 s each on 16 vCPUs (AMD EPYC, Intel Xeon).", "r²SCAN single point, at the higher cutoff and on the finer mesh, in our DFT code, 7 runs (217 atoms): 336 to 1,686 s each on 16 vCPUs (AMD EPYC, Intel Xeon).", "relaxations in r²SCAN and then in HSE06, in our DFT code, 4 runs (65 atoms): 212 to 1,513 s each on 16 vCPUs (AMD EPYC, Intel Xeon).", "elastic bands in r²SCAN and then in HSE06, with their ends' relaxations, in our DFT code (65 atoms): 3,422 s on 16 vCPUs (AMD EPYC).", "HSE06 single point, in our DFT code, 3 runs (65 atoms): 270 to 1,468 s each on 16 vCPUs (AMD EPYC, Intel Xeon).", "r²SCAN single points that test a closed shell against spin-polarised states, in our DFT code (217 atoms): 1,157 s on 16 vCPUs (AMD EPYC).", "r²SCAN and HSE06 single points that test a closed shell against spin-polarised states, in our DFT code, 2 runs (65 atoms): 1,279 to 1,348 s each on 16 vCPUs (AMD EPYC).", "a stretch of the search, which is many r²SCAN relaxations and elastic bands, in our DFT code, 4 runs (217 atoms): 1,970 to 9,260 s each on 32 vCPUs (AMD EPYC, Intel Xeon).", "elastic bands in r²SCAN and then in HSE06, with their ends' relaxations, in our DFT code, 4 runs (65 atoms): 1,570 to 5,410 s each on 32 vCPUs (AMD EPYC, Intel Xeon)."]}